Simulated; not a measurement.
{"formula": "Tl3SrNi2F9", "space_group": "P-3m1", "property": "electric field gradients and quadrupole couplings", "method": {"name": "r²SCAN+U (U = 2.4 eV on Ni)", "program": "our DFT code", "known_error": "In our tests on 74 crystals, none a known magnet or with a U, 83 quadrupole couplings lay typically 10% from the measured ones, but small ones can be far off, and in four salts with nearly degenerate d orbitals Fe's Mössbauer splittings were mostly 1.6 to 3 times too large."}, "notes": ["The gradients are for atoms at rest. Vzz is the tensor's principal value of largest size. A coupling is the size of eQVzz/h, for the isotope's tabulated quadrupole moment Q (Stone, IAEA, INDC(NDS)-0833, 2021). A site's number counts its element's sites in the structure's order.", "Spin–orbit coupling is left out, which can move the gradients at and beside Tl. In our tests it moved some heavy elements' by next to nothing, and Bi's in Bi₂Se₃ by over half.", "The gradient at Ni is less sure than the known error says. In our repeats of gradients over 0.3 × 10²¹ V/m² that passed our other checks, our DFT code's and VASP's sizes differed by over a quarter at 17 of 48 sites of Ni and 12 of 44 of Ir, against 4% of all others.", "We haven't compared a gradient at Tl1 and Tl2 with measurement, so the known error doesn't cover it.", "The gradients are those of the magnetic state, whose order, uneven filling of the orbitals or slight distortion can give a site a gradient or an asymmetry that the structure's symmetry forbids. Where it makes a site's atoms differ, the largest is given. An NQR line leaves out the hyperfine field of that order, which would split it.", "The remaining notes are on the crystal's structure and ground state.", "In our tests on five chlorides and bromides, the gap in r²SCAN with a U was up to 1.5 eV too narrow. We have tested no fluoride, whose gap may be several eV too narrow.", "With spin–orbit coupling a gap in r²SCAN+U is usually too narrow, so it needn't be nearer the real one than the gap without.", "r²SCAN+U can choose the wrong magnetic order, or give one to a crystal that really has none."], "values": {"sites": {"Tl1": {"Vzz_1e21_V_per_m2": -0.75, "asymmetry": 0.0}, "Tl2": {"Vzz_1e21_V_per_m2": 0.69, "asymmetry": 0.0}, "Sr": {"Vzz_1e21_V_per_m2": -6.26, "asymmetry": 0.0, "isotope": "87Sr", "quadrupole_coupling_size_MHz": 46.2, "highest_NQR_line_MHz": 7.7}, "Ni": {"Vzz_1e21_V_per_m2": 0.16, "asymmetry": 0.0, "Vzz_axis": "along c", "isotope": "61Ni", "quadrupole_coupling_size_MHz": 0.626, "highest_NQR_line_MHz": 0.313}, "F1": {"Vzz_1e21_V_per_m2": 8.83, "asymmetry": 0.24}, "F2": {"Vzz_1e21_V_per_m2": 5.37, "asymmetry": 0.2}}}, "structure": {"cell": {"a": 5.965, "c": 7.677}, "sites": [["Tl", "1a", 0, 0, 0], ["Tl", "2d", "1/3", "2/3", 0.2914], ["Sr", "1b", 0, 0, 0.5], ["Ni", "2d", "1/3", "2/3", 0.8465], ["F", "3e", 0.5, 0, 0], ["F", "6i", 0.1764, 0.8236, 0.6995]], "relaxed_in": "r²SCAN+U (U = 2.4 eV on Ni)", "starting_structure": "a calculated one from the Alexandria database"}, "ground_state": {"method": "r²SCAN+U", "program": "our DFT code", "energy_above_hull_meV_per_atom": 32, "magnetic_order": "antiferromagnetic"}, "notes_on_the_results": {"notes": ["By Löwdin's projections, Ni's d orbitals hold 8.19 electrons, and dxy + dx²−y² − (dxz + dyz)/2 − dz² is −0.01, with z along the axis of Vzz. These counts move charge from anions to cations, so they compare only between sites with like neighbours, and to about 0.03 electron. A positive imbalance makes Vzz more positive, but uneven p orbitals, which aren't counted, often outweigh it."]}, "run_times": {"this_property": ["Our DFT code, r²SCAN+U single point with electric field gradients (15 atoms, 240 k-points, spin-polarised): 27 s on 16 vCPUs (Intel Xeon).", "Our DFT code, r²SCAN+U single point (15 atoms, 240 k-points, spin-polarised): 33 s on 16 vCPUs (Intel Xeon).", "Together these used 16 vCPU-minutes."]}}